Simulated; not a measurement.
{"series": "Guests on sites of Co at the intrinsic stacking fault on (1 1 1) in fcc Co", "what_changes": "the guest", "about": "These values are gathered from the members' own records, and the series may have further members that aren't given here. A pair of members is compared in the methods that have both. The methods disagree on it if two put it in opposite orders, each by more than any stated margin, and it's otherwise too close to tell if one is within that margin. Signs are counted likewise. A percentage is null where the mean size is within the margin. Agreement between methods doesn't show that they're right.", "quantities": [{"quantity": "the segregation energy on the site nearest the fault's middle, in eV"}, {"quantity": "the segregation energy on the next site, 3.0 Å from the fault's middle, in eV"}]}